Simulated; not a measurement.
{"formula": "MgTe", "space_group": "P4/nmm", "property": "effective masses", "method": {"name": "r²SCAN+rVV10 without spin–orbit coupling or phonons, as the bare bands' conductivity masses, averaged over each edge's carriers at 300 K", "program": "The DFT code and BoltzTraP2 26.3.1", "known_error": "In our tests against HSE06 with spin–orbit coupling, r²SCAN's mean masses were 8% off for the electrons of 12 semiconductors and 13% off for the holes of nine, which were mostly too light."}, "notes": ["A carrier's mass is the harmonic mean over directions.", "The distance to the next band is the least at one k-point, among the states within 0.1 eV of the edge.", "Spin–orbit coupling on its heavy atoms can change the masses markedly.", "The remaining notes are on the crystal's structure and ground state.", "The gap in r²SCAN+rVV10 is typically 20 to 30% too narrow, by our tests.", "With spin–orbit coupling a gap in r²SCAN+rVV10 is usually too narrow, so it needn't be nearer the real one than the gap without."], "caution": "The crystal's structure or ground state is in some doubt; see the notes after the results.", "values": {"electron_mass_mₑ": 0.45, "electron_masses_by_direction_mₑ": {"in the ab plane": 0.4, "along c": 0.62}, "electron_density_of_states_mass_mₑ": 0.68, "effective_density_of_conduction_states_at_300_K_per_cm3": 1.4e+19, "conduction_bottom_at": "Γ", "distance_to_the_next_conduction_band_eV": 0.0, "hole_mass_mₑ": 0.64, "hole_masses_by_direction_mₑ": {"in the ab plane": 0.89, "along c": 0.41}, "hole_density_of_states_mass_mₑ": 0.63, "effective_density_of_valence_states_at_300_K_per_cm3": 1.3e+19, "valence_top_at": "Γ", "distance_to_the_next_valence_band_eV": 0.3}, "structure": {"origin_choice": 2, "cell": {"a": 4.774, "c": 5.514}, "sites": [["Mg", "2a", 0.75, 0.25, 0], ["Te", "2c", 0.25, 0.25, 0.2755]], "relaxed_in": "r²SCAN+rVV10", "starting_structure": "a calculated one from the Alexandria database"}, "ground_state": {"method": "r²SCAN+rVV10", "program": "dft", "energy_above_hull_meV_per_atom": 96, "magnetic_order": "none"}, "notes_on_the_results": {"notes": ["The remaining notes are on the crystal's structure and ground state.", "The crystal lies 96 meV per atom above another structure of this formula, a measured one (COD 1538744) in space group P6_3mc."]}, "run_times": {"this_property": ["r²SCAN+rVV10 single point with band energies, 6 runs (4 atoms, 64 k-points): from 10 s (bands at 50 k-points) to 20 s (bands at 320 k-points) on 4 vCPUs (Intel Xeon), summing to 92 s.", "BoltzTraP2, band interpolation and Boltzmann transport (4 atoms, 5 bands, 687 irreducible k-points): 24 s on 4 vCPUs (AMD EPYC).", "Together these used 7.7 vCPU-minutes."]}}